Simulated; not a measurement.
{"formula": "Rb2Bi(IO3)5", "space_group": "Aem2", "property": "spin–orbit splittings at the band edges", "method": {"name": "r²SCAN with spin–orbit coupling", "program": "dft", "known_error": "In our tests on 11 semiconductors with no atom heavier than tellurium, r²SCAN's split-off energies were typically 5% under the measured ones (in Carrier and Wei, arXiv:cond-mat/0403409), while its gaps are usually too narrow, and its spin splittings have had only one test against measurement (Sakano et al., arXiv:1205.3005)."}, "notes": ["The bands, and so the gap, were made self-consistent with spin–orbit coupling, with no atom moved.", "Coordinates of k are in the reciprocal axes of the conventional cell.", "The remaining notes are on the crystal's structure and ground state.", "With spin–orbit coupling a gap in r²SCAN is usually too narrow, so it needn't be nearer the real one than the gap without."], "caution": "The crystal's structure or ground state is in some doubt; see the notes after the results.", "structure": {"cell": {"a": 8.251, "b": 23.518, "c": 8.299}, "sites": [["Rb", "4a", 0, 0, 0], ["Rb", "4c", 0.4777, 0.25, 0.0111], ["Bi", "4b", 0.5, 0, 0.4098], ["I", "4c", 0.0565, 0.25, 0.4608], ["I", "8d", 0.2394, 0.134, 0.7696], ["I", "8d", 0.2708, 0.1065, 0.2589], ["O", "4c", 0.0984, 0.25, 0.677], ["O", "8d", 0.0658, 0.0813, 0.2434], ["O", "8d", 0.1868, 0.1647, 0.9635], ["O", "8d", 0.1947, 0.1929, 0.4072], ["O", "8d", 0.2832, 0.0619, 0.8388], ["O", "8d", 0.3141, 0.0816, 0.464], ["O", "8d", 0.3788, 0.0425, 0.1773], ["O", "8d", 0.4416, 0.1632, 0.7517]], "relaxed_in": "r²SCAN", "starting_structure": "a measured one from the Crystallography Open Database"}, "values": {"r²SCAN_gap_without_the_coupling_eV": 3.44, "r²SCAN_gap_with_the_coupling_eV": 3.11, "valence_top_at": "Γ", "conduction_bottom_at": "near k = (0, 0.5, 0)", "valence_spin_splitting_meV": 0, "valence_spin_splitting_coefficient_α_eV_Å": "under 0.05", "conduction_spin_splitting_meV": 46, "conduction_spin_splitting_coefficient_α_eV_Å": 0.26}, "ground_state": {"method": "r²SCAN", "program": "dft", "energy_above_hull_meV_per_atom": 0, "magnetic_order": "none"}, "notes_on_the_results": {"notes": ["Without the coupling, the conduction edge at the zone-boundary point k = (0, 1, 0) has three levels within 432 meV. With it, the second pair of levels there lies 261 meV higher than the first, and the third 584 meV higher. The closest fit to one threefold level has a split-off energy of 301 meV. That doesn't count as a value, since levels so far apart may be unrelated, and fit by chance.", "Without the coupling, the valence edge isn't a threefold level that lies clear of the other bands, so it gets no split-off energy.", "Spins at the valence edge: the band's two branches lie within 1 meV of each other. Near Γ they have no splitting that is linear in k, or one with a coefficient under 0.05 eV Å. The fit gives about 0.032, which is too small to be resolved here.", "Spins at the conduction edge: the band's two branches lie 46 meV apart. The edge lies 0.134 Å⁻¹ from Γ, where time reversal makes them meet, and 19 meV lower than the band there. Near Γ they part by 2αk, with a linear coefficient α of 0.26 eV Å along [0 1 0], 0.07 along [1 0 0], and next to nothing at right angles to both. The spins keep mostly to one axis, along [1 0 0]. Their component along it makes up 100% of their squared length, with each direction of k weighted by its splitting squared. But the spin–orbit field that splits the branches keeps less to one axis than the spins do, since they follow it more fully along some axes than along others. The field's share, which is the largest α² over the sum of α² along α's three principal axes, is 93%, and counts as the overall share. Rashba's pattern makes up 47% of the spins' squared length, with the same weights.", "The remaining notes are on the crystal's structure and ground state.", "The ground state's band edges weren't searched for again with spin–orbit coupling, so its gap with that may be too wide.", "Without spin–orbit coupling, a wide gap in r²SCAN of an oxide of Bi is typically within about 10% of the measured edge of absorption."]}, "run_times": {"this_property": ["r²SCAN+SOC single point with band energies (46 atoms, 15 k-points, with a search for the band edges over many further k-points): 7.6 min on 16 vCPUs (Intel Xeon)."]}}